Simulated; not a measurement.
{"formula": "LaBiAl2O6", "space_group": "Imm2", "property": "band gap under pressure", "method": {"name": "r²SCAN, from cells of slightly less and more volume with the shape and atoms relaxed, at 0 K", "program": "dft", "known_error": "In our tests of r²SCAN on nine mostly stiff crystals without moments, the gap's dE/d ln V was on average 1.0 eV from the measured one and its dE/dP 7 meV per GPa, though a soft crystal's error per GPa can be many times that."}, "notes": ["The slopes leave out spin–orbit coupling, which can change them.", "The remaining notes are on the crystal's structure and ground state.", "With spin–orbit coupling a gap in r²SCAN is usually too narrow, so it needn't be nearer the real one than the gap without."], "caution": "Some of these results are doubtful; see the notes after them.", "structure": {"cell": {"a": 5.377, "b": 7.542, "c": 5.423}, "sites": [["La", "2a", 0, 0, 0], ["Bi", "2b", 0, 0.5, 0.0525], ["Al", "4d", 0, 0.2464, 0.4907], ["O", "2a", 0, 0, 0.4446], ["O", "2b", 0, 0.5, 0.4931], ["O", "8e", 0.2455, 0.273, 0.2273]], "relaxed_in": "r²SCAN", "starting_structure": "a calculated one, made by putting other elements into a structure from the Materials Project or the Crystallography Open Database and relaxing it with the learned potential PET-OMat"}, "values": {"gap_slope_with_pressure_meV_per_GPa": -14.9, "gap_slope_with_log_volume_eV": 2.46, "least_direct_gap_slope_with_log_volume_eV": null, "hydrostatic_bulk_modulus_GPa": 165}, "ground_state": {"method": "r²SCAN", "program": "dft", "energy_above_hull_meV_per_atom": 34, "band_gap_eV": 3.91, "band_gap_with_spin_orbit_eV": 3.43, "magnetic_order": "none"}, "notes_on_the_results": {"notes": ["With 2% less and more volume (steps of 0.02 in ln V), and the shape and atoms relaxed, the pressure changes by +3.45 and −3.16 GPa, which is a bulk modulus of 165 GPa. Each 1% of volume changes a by 0.34%, b by 0.25% and c by 0.41%.", "The r²SCAN gap changes by −47 meV when squeezed and by +51 meV when stretched, so dE/d ln V is 2.46 eV and dE/dP is −14.9 meV per GPa.", "The least direct gap changes by −31 meV when squeezed and by +43 meV when stretched. Those make no single slope. The squeezed side alone gives a dE/d ln V of 1.54 eV and the stretched side 2.13, and neither counts as a result.", "The remaining notes are on the crystal's structure and ground state.", "The crystal's relaxation began in space group Cm with 10 atoms in the primitive cell, and ended within 0.03 Å of the higher symmetry of space group Imm2.", "Without spin–orbit coupling, a wide gap in r²SCAN of an oxide of Bi is typically within about 10% of the measured edge of absorption."]}, "run_times": {"this_property": ["r²SCAN relaxation in a fixed cell, 7 runs (10 atoms, 7×7×7 k-mesh): from 11 s (1 step) to 24 s (5 steps) on 16 vCPUs (AMD EPYC), summing to 2.3 min.", "r²SCAN single point with band energies, 3 runs (10 atoms, 75 k-points): from 14 s (bands at 79 k-points) to 16 s (bands at 89 k-points) on 4 vCPUs (AMD EPYC), summing to 45 s.", "Together these used 39 vCPU-minutes."]}}